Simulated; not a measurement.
{"formula": "IrGeAs", "space_group": "P2_1/c", "property": "electric field gradients and quadrupole couplings", "method": {"name": "r²SCAN", "program": "dft", "known_error": "These runs use's own PAW data, which differ from the ground state's."}, "notes": ["The gradients are for atoms at rest. Vzz is the tensor's principal value of largest size. A coupling is the size of eQVzz/h, for the isotope's tabulated quadrupole moment Q (Stone, IAEA, INDC(NDS)-0833, 2021).", "Spin–orbit coupling is left out, which can move the gradients at and beside Ir. In our tests it moved some heavy elements' by next to nothing, and Bi's in Bi₂Se₃ by over half."], "caution": "Some of these results are doubtful; see the notes after them.", "structure": {"cell": {"a": 5.891, "b": 6.265, "c": 6.275, "beta": 117.96}, "sites": [["Ir", "4e", 0.2455, 0.0024, 0.4988], ["Ge", "4e", 0.3347, 0.6404, 0.6702], ["As", "4e", 0.168, 0.1262, 0.837]], "relaxed_in": "r²SCAN", "starting_structure": "a calculated one from the Alexandria database"}, "values": {"sites": {"Ir": {"Vzz_1e21_V_per_m2": 33.7, "asymmetry": 0.66, "Vzz_axis": "along a", "isotope": "191Ir", "quadrupole_coupling_size_MHz": 665, "highest_NQR_line_MHz": 356}, "Ge": {"Vzz_1e21_V_per_m2": -14.9, "asymmetry": 0.73, "isotope": "73Ge", "quadrupole_coupling_size_MHz": 70.8, "highest_NQR_line_MHz": 11.3}, "As": {"Vzz_1e21_V_per_m2": 16.9, "asymmetry": 0.43, "isotope": "75As", "quadrupole_coupling_size_MHz": 127, "highest_NQR_line_MHz": 65.3}}}, "ground_state": {"method": "r²SCAN", "program": "dft", "energy_above_hull_meV_per_atom": 6, "magnetic_order": "none"}, "notes_on_the_results": {"notes": ["By Löwdin's projections in the DFT code, Ir's d orbitals hold 7.98 electrons, and dxy + dx²−y² − (dxz + dyz)/2 − dz² is +0.16, with z along the axis of Vzz. These counts move charge from anions to cations, so they compare only between sites with like neighbours, and to about 0.03 electron. A positive imbalance makes Vzz more positive, but uneven p orbitals, which aren't counted, often outweigh it.", "The gradient at Ir is less sure than the known error says.", "At Ge and As, a coarser mesh of k-points may change the gradient by up to a quarter, or by 0.04 × 10²¹ V/m² where it is small.", "The remaining notes are on the crystal's structure and ground state.", "The ground state's bands, in r²SCAN, touch or overlap only slightly, and that functional can close a real gap."]}, "run_times": {"this_property": ["r²SCAN single point with electric field gradients (12 atoms, 900 k-points): 24 s on 16 vCPUs (Intel Xeon).", "r²SCAN single point with electric field gradients on a coarser k-mesh as a check (12 atoms, 448 k-points): 56 s on 4 vCPUs (Intel Xeon).", "r²SCAN single point (12 atoms, 448 k-points): 25 s on 16 vCPUs (AMD EPYC).", "Together these used 17 vCPU-minutes."]}}